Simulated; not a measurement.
{"series": "CH3C(C)CCH3*, on the clean faces of conductors", "what_changes": "the face", "about": "These values are gathered from the members' own records, and the series may have further members that aren't given here. A pair of members is compared in the methods that have both. The methods disagree on it if two put it in opposite orders, each by more than any stated margin, and it's otherwise too close to tell if one is within that margin. Signs are counted likewise. A percentage is null where the mean size is within the margin. Agreement between methods doesn't show that they're right.", "quantities": [{"quantity": "the energy of 5 CH4(g) → CH3C(C)CCH3* + 7 H2(g), in eV", "methods_and_checks": ["Plane-wave PAW DFT. rev-vdW-DF2 made the structures and vibrations, from starts that learned potentials proposed, and r²SCAN+rVV10, optB88-vdW and RPBE are single points on those structures. optB88-vdW is close kin to rev-vdW-DF2, so their agreement shows little, and RPBE has no dispersion, so it binds large fragments too weakly. A star marks what is adsorbed. Each fragment is alone in its cell on a clean face, where a film that grows is crowded and rough. Energies are electronic, with no zero-point energy unless they say so. Against 9 binding energies of H, O and small molecules on Ru, Rh and Ir, derived from measurements, the mean absolute error was 0.33 eV (29% of the mean size) in rev-vdW-DF2, 0.49 (43%) in r²SCAN+rVV10, 0.33 (29%) in optB88-vdW and 0.29 (25%) in RPBE. In rev-vdW-DF2, all of them were too strong. RPBE's error is mostly that of NH₃ and two alkanes, which it binds too weakly or not at all. In rev-vdW-DF2, 7 differences between them of over 0.2 eV (0.61 on average) were 25% off, and 100% had the right sign. So rev-vdW-DF2 missed our pass mark (0.2 eV and 25%, with differences under 50% off and 85% right in sign). Trends between faces are barely tested. No measured case had a halogen, a precursor or a large ligand, or was on Mo or a compound."], "members": [{"member": "CsCl-type RuSi(110)", "rev-vdW-DF2": 4.72, "r²SCAN+rVV10": 5.33, "optB88-vdW": 4.66, "RPBE": 6.45}, {"member": "Ru(0001)", "rev-vdW-DF2": 3.42, "r²SCAN+rVV10": 3.78, "optB88-vdW": 3.55, "RPBE": 5.27}], "agreement": {"margin": 0.05, "all methods but RPBE": {"on_each_member's_sign": {"agree": 2, "disagree": 0}, "on_each_pair's_order": {"agree": 1, "disagree": 0}}, "all methods": {"on_each_member's_sign": {"agree": 2, "disagree": 0}, "on_each_pair's_order": {"agree": 1, "disagree": 0}}, "r²SCAN+rVV10 against rev-vdW-DF2": {"on_each_member's_sign": {"agree": 2, "disagree": 0}, "on_each_pair's_order": {"agree": 1, "disagree": 0}, "mean_difference": 0.485, "mean_absolute_difference_as_percent_of_the_mean_size": 11.9, "mean_absolute_difference_in_changes_between_members_as_percent_of_their_mean_size": 19.2}, "optB88-vdW against rev-vdW-DF2": {"on_each_member's_sign": {"agree": 2, "disagree": 0}, "on_each_pair's_order": {"agree": 1, "disagree": 0}, "mean_difference": 0.035, "mean_absolute_difference_as_percent_of_the_mean_size": 2.3, "mean_absolute_difference_in_changes_between_members_as_percent_of_their_mean_size": 14.6}, "RPBE against rev-vdW-DF2": {"on_each_member's_sign": {"agree": 2, "disagree": 0}, "on_each_pair's_order": {"agree": 1, "disagree": 0}, "mean_difference": 1.79, "mean_absolute_difference_as_percent_of_the_mean_size": 44.0, "mean_absolute_difference_in_changes_between_members_as_percent_of_their_mean_size": 9.2}}}]}